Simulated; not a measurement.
{"material": "rutile TiO₂ with 1 Be for Ti and 2 Sb for Ti in 16 formula units, in the lowest arrangement found, stress-free", "wanted": "its energy against competing phases", "series": ["rutile TiO₂ with 1 Be for Ti in 16 formula units, made neutral, in the lowest arrangement found, stress-free: what makes it neutral changes", "rutile TiO₂ with 1 Be for Ti and 2 M for Ti in 16 formula units, in the lowest arrangement found, stress-free: M changes", "rutile TiO₂ with n times 1 Be for Ti and 2 Sb for Ti, in the lowest arrangement found, stress-free: the share changes", "rutile TiO₂ with 1 M for Ti and 2 Sb for Ti in 16 formula units, in the lowest arrangement found, stress-free: M changes"], "method": "Plane-wave PAW DFT in VASP 6.6.1 (a patched build, r10), at 0 K and without spin, in a neutral periodic cell, Ti₁₃BeSb₂O₃₂. It has a cutoff of 600 eV, mostly the GW potentials, a correction for Pulay stress, and 8 k-points, moved a quarter of a step off Γ. The learned potential PET-MAD relaxed all 27 distinct arrangements of the added and missing atoms. It then searched for distortions from 201 shaken starts, and PBEsol relaxed its lowest 6 minima and went on from the lowest. The arrangements had two searches, of which the second and longer favoured symmetric ones, and replaced the first only if PBEsol put it 3 meV per formula unit lower. Each functional relaxed the atoms and the lattice itself, and went on downhill wherever a vibration at Γ was unstable, alone or with a strain, whose stiffness was taken from the learned potential. So only distortions with this cell's period were tried. Each other phase has its own search and relaxations, in a cell and on a k-mesh of its own. The α-PbO₂-type cell had no test of its vibrations in DFT. HSE06's energies are for the r²SCAN+rVV10 structures, as PBEsol's on a fine k-mesh plus the hybrid's change from it on a coarse one.", "definitions": "A formula unit is that of the undoped host, TiO₂, with its share of any added or missing atoms. Energies have no zero-point or thermal part, and no surfaces. A cell's framework is the bonds of the cations on Ti's sites, up to 1.3 times each one's mean length. The cell counts as its phase while it keeps most of the ideal framework's bonds, gains few others, and keeps roughly its shape, so it may be tilted, distorted, or rebuilt around a dopant. Coordinations are Hoppe's effective ones.", "known_errors": ["Against measurements, where the first method is judged by marks that were set beforehand.", "The enthalpy from undoped rutile to anatase, brookite and α-PbO₂-type TiO₂, in r²SCAN+rVV10, PBEsol, the LDA and HSE06: 3 changes are off by 169%, 287%, 240% and 305% of their mean size (mark 50%); the sign is right in 0, 0, 0 and 0 of 3 (mark 100%). That misses.", "Every method here puts undoped anatase, brookite and α-PbO₂-type TiO₂ below rutile, though all three are measured to lie above it.", "In four cases, finer k-meshes moved these energies by up to 1.5 meV per formula unit (6% of that difference), and HSE06's by up to 4 meV (1% of that one).", "A doped cell is one arrangement, and not an average over them. So the arrangement, and the cell's shape, can decide the sign of a change, and of a trend with the share.", "The learned potential slightly favours polar forms. Of the first 135 cells that were searched again from another seed, two ended lower, by 1 and 4 meV per formula unit. "], "doubts": ["Some of these results are doubtful; see the notes after them."], "the anatase phase's energy over the rutile one's, in meV per formula unit": {"r²SCAN+rVV10": 61.5, "PBEsol": 8.5, "LDA": 36.9, "HSE06": -19.7, "methods_agree_on_the_sign": "no"}, "the α-PbO₂-type phase's energy over the rutile one's, in meV per formula unit": {"r²SCAN+rVV10": -3.6, "PBEsol": 0.6, "LDA": -8.2, "HSE06": 16.7, "methods_agree_on_the_sign": "no"}, "changes": {"from": "rutile TiO₂, stress-free", "the anatase phase's energy over the rutile one's, in meV per formula unit": {"r²SCAN+rVV10": 65.8, "PBEsol": 71.3, "LDA": 71.5, "HSE06": 71.6, "methods_agree_on_the_sign": "yes"}, "the α-PbO₂-type phase's energy over the rutile one's, in meV per formula unit": {"r²SCAN+rVV10": 23.0, "PBEsol": 23.0, "LDA": 20.3, "HSE06": 22.9, "methods_agree_on_the_sign": "yes"}}, "each_phase_in_r²SCAN+rVV10": {"rutile": {"space_group": "P1", "a_b_c_A": [4.64, 4.595, 2.959], "volume_per_formula_unit_A3": 31.54, "mean_bond_A_and_coordination": {"Ti": [1.946, 5.7], "Sb": [1.976, 5.9], "Be": [1.636, 3.8]}, "framework's_bonds": {"ideal": 96, "lost": 3, "new": 1}, "largest_shift_from_an_ideal_site_A": 1.53, "HSE06_gap_eV": 3.57}, "anatase": {"space_group": "P1", "a_b_c_A": [3.798, 3.801, 9.558], "volume_per_formula_unit_A3": 34.49, "mean_bond_A_and_coordination": {"Sb": [1.965, 6.0], "Ti": [1.943, 5.8], "Be": [1.566, 3.0]}, "framework's_bonds": {"ideal": 96, "lost": 3, "new": 0}, "largest_shift_from_an_ideal_site_A": 0.88, "HSE06_gap_eV": 3.93}, "α-PbO₂-type": {"space_group": "P1", "a_b_c_A": [4.552, 5.525, 4.911], "volume_per_formula_unit_A3": 30.88, "mean_bond_A_and_coordination": {"Ti": [1.934, 5.4], "Be": [1.654, 3.8], "Sb": [1.982, 6.0]}, "framework's_bonds": {"ideal": 96, "lost": 3, "new": 1}, "largest_shift_from_an_ideal_site_A": 1.23, "HSE06_gap_eV": 4.12}}, "notes_on_the_results": {"doubts": ["The rutile cell is partly rebuilt, since its framework has 1 bond that the ideal phase lacks.", "The α-PbO₂-type cell is partly rebuilt, since its framework has 1 bond that the ideal phase lacks."]}, "run_times": ["a search with the learned potential PET-MAD, 3 runs (48 atoms): 282 to 318 s each on 16 vCPUs (AMD EPYC).", "a search with the learned potential PET-MAD, 3 runs (48 atoms): 256 to 399 s each on 32 vCPUs (AMD EPYC, Intel Xeon).", "PBEsol relaxation in VASP, 22 runs (48 atoms): 147 to 896 s each on 32 vCPUs (AMD EPYC, Intel Xeon).", "PBEsol forces on displaced atoms in VASP, 35 runs (48 atoms): 1,081 to 3,150 s each on 32 vCPUs (AMD EPYC, Intel Xeon).", "r²SCAN+rVV10 relaxation in VASP, 5 runs (48 atoms): 564 to 1,478 s each on 32 vCPUs (AMD EPYC, Intel Xeon).", "PBEsol permittivity and Born charges by perturbation theory in VASP, 3 runs (48 atoms): 2,689 to 5,964 s each on 32 vCPUs (AMD EPYC, Intel Xeon).", "r²SCAN+rVV10 forces on displaced atoms in VASP, 16 runs (48 atoms): 768 to 2,798 s each on 32 vCPUs (AMD EPYC, Intel Xeon).", "r²SCAN+rVV10 relaxation under constant forces in VASP, 4 runs (48 atoms): 1,643 to 2,454 s each on 32 vCPUs (AMD EPYC, Intel Xeon).", "r²SCAN+rVV10 levels on a fine mesh in VASP (48 atoms): 1,633 s on 32 vCPUs (AMD EPYC).", "PBEsol relaxation under constant forces in VASP, 2 runs (48 atoms): 1,117 to 1,164 s each on 32 vCPUs (AMD EPYC).", "PBEsol levels on a fine mesh in VASP, 4 runs (48 atoms): 590 to 1,032 s each on 32 vCPUs (AMD EPYC, Intel Xeon).", "LDA relaxation in VASP, 3 runs (48 atoms): 210 to 555 s each on 32 vCPUs (AMD EPYC, Intel Xeon).", "LDA forces on displaced atoms in VASP, 12 runs (48 atoms): 201 to 1,740 s each on 32 vCPUs (AMD EPYC, Intel Xeon).", "LDA permittivity and Born charges by perturbation theory in VASP (48 atoms): 2,587 s on 32 vCPUs (AMD EPYC).", "LDA relaxation under constant forces in VASP, 2 runs (48 atoms): 676 to 740 s each on 32 vCPUs (AMD EPYC).", "LDA levels on a fine mesh in VASP (48 atoms): 1,081 s on 32 vCPUs (AMD EPYC).", "HSE06 single point in VASP, 3 runs (48 atoms): 1,552 to 2,536 s each on 32 vCPUs (AMD EPYC, Intel Xeon).", "dielectric-dependent hybrid single point in VASP (48 atoms): 1,530 s on 32 vCPUs (AMD EPYC)."]}